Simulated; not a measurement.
{"formula": "Rb6Mn3Cl14", "space_group": "P3", "property": "magnetic ordering temperature, exchange couplings and magnons", "method": {"name": "r²SCAN+U+rVV10 (U = 1.7 eV on Mn) fit to collinear orders' energies, with a classical Monte Carlo", "program": "The DFT code and UppASD 6.0.2", "known_error": "On oxides and fluorides with a U it was mostly too low, and came within a quarter of the measured ordering temperature for 7 of 9 in our first test but only 1 of 11 in a second, where it gave 0.1 to 2 times the measured one, and it was far too high for a ferromagnetic iodide."}, "notes": ["These values belong to the calculated collinear order, which may well not be the real one, and another order would have others.", "The couplings are from the energies of collinear orders, with the relaxed crystal held. 15 runs were made, in cells of up to 46 atoms. The k-meshes have 18 to 36 points.", "The model leaves out anisotropy, which can hold a collinear order against a small gain.", "The Curie–Weiss temperature is much rougher than an ordering temperature, and can have the wrong sign where couplings compete.", "A coupling's neighbours are the number of such pairs that an atom of its first site has, on average.", "With a U the couplings and magnons may still be too strong. Classical spins order too low, which can hide that in the temperature.", "An element's sites are numbered as they come in the structure.", "The remaining notes are on the crystal's structure and ground state.", "In our tests on five chlorides and bromides, the gap in r²SCAN with a U was up to 1.5 eV too narrow.", "r²SCAN+U+rVV10 can choose the wrong magnetic order, or give one to a crystal that really has none."], "caution": "Some of these results are doubtful; see the notes after them.", "values": {"curie_temperature_K": null, "mean_field_temperature_K": 5.5, "curie_weiss_temperature_K": 3.1, "model_keeps_the_order": false, "magnon_bandwidth_meV": null, "mean_spins_with_what_they_induce_μB": {"Mn1": 5.0, "Mn2": 5.0, "Mn3": 3.0}, "chief_couplings": [{"pair": "Mn1–Mn1", "distance_Å": 6.43, "neighbours": 2, "J_meV": -0.11}, {"pair": "Mn2–Mn2", "distance_Å": 6.43, "neighbours": 2, "J_meV": -0.1}, {"pair": "Mn3–Mn3", "distance_Å": 6.43, "neighbours": 2, "J_meV": -0.07}, {"pair": "Mn2–Mn3", "distance_Å": 6.69, "neighbours": 3, "J_meV": 0.08}, {"pair": "Mn2–Mn3", "distance_Å": 8.5, "neighbours": 3, "J_meV": 0.03}, {"pair": "Mn1–Mn3", "distance_Å": 6.93, "neighbours": 3, "J_meV": 0.14}, {"pair": "Mn1–Mn3", "distance_Å": 7.9, "neighbours": 3, "J_meV": 0.38}, {"pair": "Mn1–Mn2", "distance_Å": 7.33, "neighbours": 3, "J_meV": 0.01}, {"pair": "Mn1–Mn2", "distance_Å": 7.36, "neighbours": 3, "J_meV": 0.01}]}, "structure": {"cell": {"a": 11.435, "c": 6.433}, "sites": [["Rb", "3d", 0.0449, 0.4683, 0], ["Rb", "3d", 0.2866, 0.2032, 0.4974], ["Mn", "1a", 0, 0, 0.0658], ["Mn", "1b", "1/3", "2/3", 0.5714], ["Mn", "1c", "2/3", "1/3", 0.7396], ["Cl", "1a", 0, 0, 0.7009], ["Cl", "1b", "1/3", "2/3", 0.2058], ["Cl", "3d", 0.0636, 0.218, 0.1948], ["Cl", "3d", 0.1862, 0.7395, 0.6989], ["Cl", "3d", 0.4782, 0.2665, 0.9452], ["Cl", "3d", 0.5428, 0.1453, 0.5354]], "relaxed_in": "r²SCAN+U+rVV10 (U = 1.7 eV on Mn)", "starting_structure": "a calculated one from the Alexandria database"}, "ground_state": {"method": "r²SCAN+U+rVV10", "program": "dft", "energy_above_hull_meV_per_atom": 60, "magnetic_order": "ferromagnetic", "kind_of_order_is_decided_in_this_method": false}, "notes_on_the_results": {"notes": ["They are fitted to E = −Σ J e·e over pairs of unit vectors, so a positive J favours parallel spins. There are 9 couplings, out to 8.5 Å, which take in those of longer bonds. The fit misses the energies by 0.00 meV per spin, where those energies span 1.2 meV per spin.", "All of one atom's couplings add up to: Mn1 +1.39, Mn2 +0.16, Mn3 +1.71 meV.", "Cooled in UppASD, the model ends in a spiral or canted state, under 0.01 meV per spin below this order. That gain is 0.2% of the cooled state's energy. In that state the Mn2–Mn2 pairs at 6.43 Å that are parallel in this order have a mean cosine of +0.49, and the Mn2–Mn3 pairs at 6.69 Å that are parallel in this order have a mean cosine of +0.89.", "In a classical Monte Carlo (UppASD) the cooled state orders at 3.6 K, against 5.5 K in mean field. Since that state isn't the collinear order that was calculated, only the mean-field figure, which is nearly the same for both, is given as a value.", "With the same couplings, quantum spins that all had one S would have mean-field and Curie–Weiss temperatures (S + 1)/S times as large as these classical ones. But the model's moments differ in size, and if the real spins do too, no such factor holds.", "The remaining notes are on the crystal's structure and ground state.", "The magnetic order is undecided, since the lowest states are too close to rank with confidence.", "The gap depends on the order: in r²SCAN+U+rVV10 and on the same k-points, another state, with opposed spins and no net moment, has a gap that is 0.08 eV wider."]}, "run_times": {"this_property": ["r²SCAN+U+rVV10 single point, 15 runs (spin-polarised): from 19 s (23 atoms, 36 k-points) to 66 s (46 atoms, 18 k-points) on 16 vCPUs (Intel Xeon), summing to 9.3 min.", "UppASD, classical Heisenberg Monte Carlo temperature scan with the model's ground state (3 spins and 21 couplings per cell, supercells of some thousands of spins): 22 s on 16 vCPUs (AMD EPYC).", "Together these used 2.6 vCPU-hours."]}}